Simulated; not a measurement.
{"formula": "CuFe2V3O12", "space_group": "P-1", "property": "effective masses", "method": {"name": "r²SCAN+U without spin–orbit coupling or phonons, as the bare bands' conductivity masses, averaged over each edge's carriers at 300 K", "program": "The DFT code and BoltzTraP2 26.3.1"}, "notes": ["A carrier's mass is the harmonic mean over directions.", "The distance to the next band is the least at one k-point, among the states within 0.1 eV of the edge.", "The moments are held in their order, which a real crystal may have lost at 300 K. Another order, even of nearly the same energy, can halve or double a heavy mass.", "Values are capped at 50 mₑ. A heavier mass is only rough, and the interpolation's noise can make it far too light.", "These masses can depend strongly on the U, and with the same U two codes differed by a quarter in one of our tests. Real carriers in such a crystal may hop as small polarons, which are left out.", "The remaining notes are on the crystal's structure and ground state.", "r²SCAN binds monovalent Cu in oxides too weakly against divalent Cu and the metal, by about 0.1 eV for each Cu atom in our test against measurement. So it makes Cu₂O unstable against CuO and Cu, though the real one is stable.", "In our tests on oxides, the gap in r²SCAN with a U missed measured ones by 0.5 eV on average, and was about as often too wide as too narrow.", "r²SCAN+U can choose the wrong magnetic order, or give one to a crystal that really has none."], "caution": "Some of these results are doubtful; see the notes after them.", "structure": {"cell": {"a": 6.628, "b": 8.056, "c": 9.735, "alpha": 106.55, "beta": 102.49, "gamma": 102.08}, "sites": [["Cu", "2i", 0.2516, 0.2365, 0.2452], ["Fe", "2i", 0.1209, 0.5678, 0.3901], ["Fe", "2i", 0.4488, 0.2913, 0.9884], ["V", "2i", 0.0905, 0.7767, 0.1109], ["V", "2i", 0.265, 0.8321, 0.7303], ["V", "2i", 0.3826, 0.4044, 0.6682], ["O", "2i", -0.0001, 0.7167, 0.7245], ["O", "2i", 0.0811, 0.6578, 0.2307], ["O", "2i", 0.1609, 0.2803, 0.0139], ["O", "2i", 0.167, 0.4779, 0.5865], ["O", "2i", 0.1629, 0.0005, 0.2135], ["O", "2i", 0.27, 0.7356, 0.0131], ["O", "2i", 0.2621, 0.8029, 0.5531], ["O", "2i", 0.3144, 0.0493, 0.8244], ["O", "2i", 0.3413, 0.1981, 0.5768], ["O", "2i", 0.3686, 0.4812, 0.3521], ["O", "2i", 0.423, 0.4393, 0.8591], ["O", "2i", 0.5, 0.231, 0.1864]], "relaxed_in": "r²SCAN+U (U = 2.5 eV on Fe and 1 eV on V)", "starting_structure": "a calculated one from the Materials Project"}, "values": {"electron_mass_mₑ": 41, "electron_masses_by_direction_mₑ": {"at 18° from a": 22, "at 16° from [111]": 49, "at 5° from [01−1]": "over 50"}, "electron_density_of_states_mass_mₑ": 12, "effective_density_of_conduction_states_at_300_K_per_cm3": 1e+21, "distance_to_the_next_conduction_band_of_its_spin_eV": 0.0, "hole_mass_mₑ": "over 50", "hole_masses_by_direction_mₑ": {"at 9° from b": 26, "at 5° from the normal to the bc plane": "over 50", "at 16° from the normal to the ab plane": "over 50"}, "hole_density_of_states_mass_mₑ": 18, "effective_density_of_valence_states_at_300_K_per_cm3": 1.9e+21, "distance_to_the_next_valence_band_of_its_spin_eV": 0.0}, "ground_state": {"method": "r²SCAN+U", "program": "dft", "energy_above_hull_meV_per_atom": 48, "magnetic_order": "antiferromagnetic"}, "notes_on_the_results": {"notes": ["Electrons: 22.1 mₑ at 18° from a, 48.9 at 16° from [111] and 120 at 5° from [01−1], with a harmonic mean of 40.7. Their density-of-states mass, with all bands and valleys, is 11.7 mₑ. At the edge's own wavevector, the next band of its spin lies 0.07 eV higher. Among the states within 0.1 eV of the edge, that vertical distance falls to zero.", "Holes: 26.1 mₑ at 9° from b, 96 at 5° from the normal to the bc plane and 110 at 16° from the normal to the ab plane, with a harmonic mean of 52. Their density-of-states mass, with all bands and valleys, is 17.8 mₑ. At the edge's own wavevector, the next band of its spin lies 0.02 eV lower. Among the states within 0.1 eV of the edge, that vertical distance falls to zero.", "The gap of these bands, 0.87 eV, is well under HSE06's, 1.89, but HSE06 can overstate the gaps of such compounds, so either may be the nearer.", "The magnetic cell is twice as large as the crystal's primitive cell. That folds the bands, so the next band can be the same one, brought from another wavevector."], "on_the_method": {"known_error": "We have no test on magnets or on bands as narrow as its electrons' and holes', whose masses depend strongly on the functional and the U, and whose real carriers often hop as small polarons."}}, "run_times": {"this_property": ["r²SCAN+U single point with band energies, 10 runs (72 atoms, 48 k-points, spin-polarised): from 44 s (bands at 1 k-point) to 14 min (bands at 108 k-points) on 16 vCPUs, summing to 75 min.", "BoltzTraP2, band interpolation and Boltzmann transport (72 atoms, 36 bands, 165 irreducible k-points): 5 s on 4 vCPUs (AMD EPYC).", "Together these used 20 vCPU-hours."]}}